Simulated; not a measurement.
{"formula": "AgAsS2", "space_group": "R-3", "property": "band gap under pressure", "method": {"name": "r²SCAN, from cells of slightly less and more volume with the shape and atoms relaxed, at 0 K", "program": "dft", "known_error": "In our tests of r²SCAN on nine mostly stiff crystals without moments, the gap's dE/d ln V was on average 1.0 eV from the measured one and its dE/dP 7 meV per GPa, though a soft crystal's error per GPa can be many times that."}, "notes": ["The remaining notes are on the crystal's structure and ground state.", "r²SCAN puts Cu's and Ag's filled d levels too high, so such a compound's gap is typically 0.6 to 1.1 eV too narrow, and can close."], "structure": {"cell": {"a": 13.924, "c": 9.473}, "sites": [["Ag", "18f", -0.0013, 0.4144, 0.1805], ["As", "18f", 0.0443, 0.8801, 0.7995], ["S", "18f", 0.0244, 0.5839, 0.329], ["S", "18f", 0.0424, 0.8811, 0.3161]], "relaxed_in": "r²SCAN", "starting_structure": "a measured one from the Crystallography Open Database"}, "values": {"gap_slope_with_pressure_meV_per_GPa": -121, "gap_slope_with_log_volume_eV": 3.36, "least_direct_gap_slope_with_log_volume_eV": 1.91, "hydrostatic_bulk_modulus_GPa": 27.7}, "ground_state": {"method": "r²SCAN", "program": "dft", "energy_above_hull_meV_per_atom": 0, "band_gap_eV": 1.71, "magnetic_order": "none"}, "notes_on_the_results": {"notes": ["With 2% less and more volume (steps of 0.02 in ln V), and the shape and atoms relaxed, the pressure changes by +0.59 and −0.52 GPa, which is a bulk modulus of 27.7 GPa. Each 1% of volume changes a by 0.02% and c by 0.95%.", "The r²SCAN gap changes by −68 meV when squeezed and by +67 meV when stretched, so dE/d ln V is 3.36 eV and dE/dP is −121.5 meV per GPa.", "The least direct gap changes by −38 meV when squeezed and by +38 meV when stretched, so its dE/d ln V is 1.91 eV and its dE/dP is −68.9 meV per GPa."]}, "run_times": {"this_property": ["r²SCAN relaxation in a fixed cell, 5 runs (24 atoms, 100 k-points): from 24 s (4 steps) to 35 s (5 steps) on 16 vCPUs (AMD EPYC), summing to 2.6 min.", "r²SCAN single point with band energies, 3 runs (24 atoms, 3×3×3 k-mesh, bands at 32 k-points): 11 to 16 s each on 16 vCPUs (AMD EPYC), summing to 39 s.", "Together these used 52 vCPU-minutes."]}}